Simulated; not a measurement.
{"formula": "Cu3PSe4", "space_group": "I-42m", "property": "point defect", "of": {"defect": "O on Se's site"}, "method": {"name": "r²SCAN supercell at one k-point, searched from several starting structures in PBEsol, corrected for its size, and set against HSE06's band edges", "program": "VASP 6.6.1, with our DFT code for the band edges and the permittivity, and pydefect 0.10.1 for the correction"}, "notes": ["Charges from +2 to −2 were calculated, in a supercell of 48 atoms whose images lie 10.2 Å apart. There, at one mean-value k-point, away from Γ, VASP relaxed 18 defect structures with PBEsol, and then, with r²SCAN, the best at each charge that the defect held. A relaxation stops, often at its first step in the second functional, once it is predicted to gain under 4 meV more in the first or 8 meV in the second, and that gain is counted. One that runs out of steps may have up to 50 meV left. The size correction (after Kumagai and Oba) uses a static permittivity of 14.1 to 14.2 by axis, from our DFT code's perturbation theory with r²SCAN. That functional gives this crystal a direct gap of only 0.28 eV, so the permittivity is a rough one, from a coarse k-mesh that avoids the points of high symmetry.", "O₂ is taken as no richer than at 1000 K and 1 bar, and all else is at 0 K.", "An electron that might trap itself beside it wasn't sought. Only the nearest neighbours are listed, so longer bonds may be left out.", "The remaining notes are on the crystal's structure and ground state.", "r²SCAN puts Cu's and Ag's filled d levels too high, so such a compound's gap is typically 0.6 to 1.1 eV too narrow, and can close."], "caution": "Some of these results are doubtful; see the notes after them.", "structure": {"cell": {"a": 5.497, "c": 10.826}, "sites": [["Cu", "2a", 0, 0, 0], ["Cu", "4d", 0, 0.5, 0.25], ["P", "2b", 0, 0, 0.5], ["Se", "8i", 0.239, 0.239, 0.3767]], "relaxed_in": "r²SCAN", "starting_structure": "a calculated one from the Open Quantum Materials Database"}, "values": {"host_band_gap_eV": 0.95, "stable_charges": [0], "transition_levels": [], "formation_energy_with_fermi_level_at_valence_band_top_eV": {"0": 1.07, "-2": 3.67}, "formation_energy_with_fermi_level_in_mid_gap_eV": 1.07, "growth_for_these_energies": {"favours_the_defect": "most", "chemical_potentials_from_elements_at_0_K_eV": {"O": -2.9, "Se": -0.23}, "in_equilibrium_with": ["solid CuSe from our own calculations", "solid CuP₂ from the Materials Project", "solid P₂O₅ from the Materials Project"]}}, "ground_state": {"method": "r²SCAN", "program": "our DFT code", "energy_above_hull_meV_per_atom": 0, "magnetic_order": "none"}, "notes_on_the_results": {"notes": ["Aligned by the mean electrostatic potential, HSE06's valence-band top lies 0.54 eV below r²SCAN's, and its conduction-band bottom 0.13 eV above r²SCAN's, whose gap is 0.28 eV with the supercell's settings. Unless it is said below, a deep level stays put while those edges move, so its depth changes by that edge's shift.", "The defect is neutral at every Fermi level, with no level in the gap. No negative state was found to be stable in the gap (though the crossing (0/−2) lies only 0.35 eV inside the conduction band).", "At a charge of 0, it has 1 P at 1.51 Å and 1 Cu at 2.04 Å, where Se had 1 P at 2.29 Å and 3 Cu at 2.38 to 2.43 Å (of which 2 Cu are now 3.43 to 3.54 Å away), and lies 0.8 Å off the site.", "At a charge of −2 it or the atoms near it can rearrange, but the best such structure that was found misses being stable by 0.70 eV where it comes nearest: it has 1 P at 1.51 Å and 1 Cu at 2.05 Å, where Se had 1 P at 2.29 Å and 3 Cu at 2.38 to 2.43 Å (of which 2 Cu are now 3.36 to 3.55 Å away), and lies 0.7 Å off the site.", "Another form of this crystal is 4 meV per atom lower, so this one may be unstable to a distortion that this supercell can't hold."], "on_the_method": {"known_error": "This sort of defect wasn't checked systematically, but donors' levels deeper than 0.1 eV were 0.4 eV from measured ones on average, and anion vacancies' 0.6 eV; formation energies were 0.5 eV off for Schottky and Frenkel pairs, nearly all in halides, and a like calculation of neutral oxygen vacancies was 0.8 eV off."}}, "run_times": {"this_property": ["Our DFT code, r²SCAN single point (8 atoms, 75 k-points): 7 s on 4 vCPUs (AMD EPYC).", "Our DFT code, HSE06 single point with band energies (8 atoms, 5×5×5 k-mesh, bands at 3 k-points): 78 s on 16 vCPUs (AMD EPYC).", "Our DFT code, HSE06 single point (8 atoms, 5×5×5 k-mesh): 36 s on 16 vCPUs (AMD EPYC).", "Our DFT code, r²SCAN single point with band energies (8 atoms, 147 k-points, bands at 4 k-points): 11 s on 4 vCPUs (AMD EPYC).", "Our DFT code, r²SCAN DFPT permittivity and Born charges with their ground state (8 atoms, 75 k-points): 13 min on 4 vCPUs (AMD EPYC).", "Our DFT code, r²SCAN DFPT Γ-point phonons with their ground state (8 atoms, 75 k-points): 15 min on 16 vCPUs (AMD EPYC).", "pydefect, finite-size charge corrections, 16 runs: 2 to 3 s each on 4 vCPUs, summing to 33 s.", "Its runs, timed or not, include those on the perfect crystal, and any on an element, but not those behind its hull of competing phases."]}}